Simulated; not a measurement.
{"formula": "CaZn2(PO4)2", "space_group": "P-1", "property": "spin–orbit splittings at the band edges", "method": {"name": "r²SCAN with spin–orbit coupling", "program": "dft", "known_error": "In our tests on 11 semiconductors with no atom heavier than tellurium, r²SCAN's split-off energies were typically 5% under the measured ones (in Carrier and Wei, arXiv:cond-mat/0403409), while its gaps are usually too narrow, and its spin splittings have had only one test against measurement (Sakano et al., arXiv:1205.3005)."}, "notes": ["The bands, and so the gap, were made self-consistent with spin–orbit coupling, with no atom moved.", "The crystal has an inversion, which with time reversal keeps every level twofold, so no band's spins are split.", "Coordinates of k are in the reciprocal axes of the conventional cell.", "The remaining notes are on the crystal's structure and ground state.", "The gap in r²SCAN is typically 20 to 30% too narrow, by our tests."], "structure": {"cell": {"a": 4.963, "b": 8.411, "c": 8.953, "alpha": 113.72, "beta": 102.32, "gamma": 94.3}, "sites": [["Ca", "2i", 0.2235, 0.232, 0.0553], ["Zn", "2i", 0.1629, 0.4212, 0.7155], ["Zn", "2i", 0.3792, 0.1098, 0.4134], ["P", "2i", 0.1102, 0.7802, 0.6932], ["P", "2i", 0.3146, 0.7071, 0.1785], ["O", "2i", -0.007, 0.6697, 0.1471], ["O", "2i", 0.0094, 0.3858, 0.2931], ["O", "2i", 0.0406, 0.9395, 0.83], ["O", "2i", 0.0585, 0.2258, 0.4792], ["O", "2i", 0.3796, 0.7539, 0.0425], ["O", "2i", 0.4244, 0.7877, 0.7026], ["O", "2i", 0.4354, 0.8674, 0.3556], ["O", "2i", 0.4367, 0.5496, 0.1949]], "relaxed_in": "r²SCAN", "starting_structure": "a calculated one from the Materials Project"}, "values": {"r²SCAN_gap_without_the_coupling_eV": 4.61, "r²SCAN_gap_with_the_coupling_eV": 4.61, "valence_top_at": "near k = (0.42, 0.29, −0.31)", "conduction_bottom_at": "Γ", "valence_spin_splitting_meV": 0, "valence_spin_splitting_coefficient_α_eV_Å": 0, "conduction_spin_splitting_meV": 0, "conduction_spin_splitting_coefficient_α_eV_Å": 0}, "ground_state": {"method": "r²SCAN", "program": "dft", "energy_above_hull_meV_per_atom": 0, "magnetic_order": "none"}, "notes_on_the_results": {"notes": ["Without the coupling, neither edge is a threefold level that lies clear of the other bands, so no split-off energy is given."]}, "run_times": {"this_property": ["r²SCAN+SOC single point with band energies (26 atoms, 40 k-points, with a search for the band edges): 29 min on 16 vCPUs (AMD EPYC)."]}}